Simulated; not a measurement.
{"formula": "Ca5(AsO4)3F", "space_group": "P-1", "property": "surface energy and band edges", "of": {"face": "(1 0 0)", "termination": "half a plane of Ca, with O at 0.29 Å beneath it as cut"}, "method": {"name": "r²SCAN on a slab, with HSE06 for the band edges that are marked so", "program": "dft", "known_error": "In our tests on ten faces, ionisation energies were on average 0.4 eV off in HSE06 and 0.8 in r²SCAN, and up to 1.1 and 1.7 too low (MgO), and seven faces' affinities 0.3 and 0.4 eV off on average, and up to 0.9 and 1.2; the surface energy is untested."}, "notes": ["The band edges are the crystal's own, and leave out the face's states in the gap.", "The cut leaves half of one plane on each side, and a face that ends in a whole plane can have very different values.", "The cut breaks 14.9 Ca–O (2.33 to 2.43 Å) bonds per nm², for the two new faces together.", "The slab is bare and stoichiometric. A learned potential (PET-OMat) chose its cut and starting positions, from which r²SCAN relaxed it, with its middle held. A reconstruction may have been missed.", "The remaining notes are on the crystal's structure and ground state.", "The gap in r²SCAN is typically 20 to 30% too narrow, by our tests."], "structure": {"cell": {"a": 6.98, "b": 9.558, "c": 9.653, "alpha": 60.55, "beta": 88.09, "gamma": 89}, "sites": [["Ca", "2i", 0.0022, 0.311, 0.3455], ["Ca", "2i", 0.2328, 0.749, 0.2477], ["Ca", "2i", 0.2442, 0.0077, 0.7556], ["Ca", "2i", 0.2665, 0.228, 1.006], ["Ca", "2i", 0.4958, 0.3563, 0.3006], ["As", "2i", 0.2258, 0.6283, 0.9735], ["As", "2i", 0.2631, 0.3891, 0.6303], ["As", "2i", 0.2632, 0.9737, 0.3959], ["O", "2i", 0.0509, 0.7679, 0.8981], ["O", "2i", 0.0515, 0.903, 0.3746], ["O", "2i", 0.0981, 0.2774, 0.7727], ["O", "2i", 0.2188, 0.5186, 0.879], ["O", "2i", 0.2161, 0.5191, 0.1737], ["O", "2i", 0.2116, 0.5877, 0.5324], ["O", "2i", 0.2575, 0.1745, 0.3125], ["O", "2i", 0.2789, 0.3125, 0.5065], ["O", "2i", 0.2956, 0.8757, 0.595], ["O", "2i", 0.4271, 0.9248, 0.2954], ["O", "2i", 0.4364, 0.7278, 0.9141], ["O", "2i", 0.4625, 0.3695, 0.7343], ["F", "2i", 0.2556, 0.9821, 0.0063]], "relaxed_in": "r²SCAN", "starting_structure": "a measured one from the Crystallography Open Database", "slab": {"atoms": 126, "thickness_A": 20.9, "surface_cell": {"a": 9.56, "b": 9.65, "gamma": 60.6}}}, "values": {"surface_energy_J_per_m2": 0.68, "ionisation_energy_eV": 6.81, "electron_affinity_eV": 1.75, "ionisation_energy_hse06_eV": 7.63, "electron_affinity_hse06_eV": 1.4, "gap_at_face_eV": 4.91, "filled_surface_states_above_valence_top_eV": 0.15, "tensile_surface_stress_averaged_over_directions_N_per_m": 0.7, "outer_atoms_move_out_from_slab_middle_A": {"Ca": -0.36}}, "ground_state": {"method": "r²SCAN", "program": "dft", "energy_above_hull_meV_per_atom": 0, "magnetic_order": "none"}, "notes_on_the_results": {"notes": ["Another cut of this face gives 0.67 J/m²."]}, "run_times": {"this_property": ["The learned potential PET-OMat, first guess at the structure, which DFT may not use (42 atoms): 17 s on 4 vCPUs (AMD EPYC).", "The learned potential PET-OMat, screening and relaxations of candidate slabs, 3 runs (at most 128 atoms): from 2.8 min (1 face) to 18 min (12 faces) on 16 vCPUs (AMD EPYC), summing to 25 min.", "r²SCAN relaxation in a fixed cell, 8 runs (cell with vacuum): from 38 s (84 atoms, 4 k-points, 5 steps) to 2.6 min (126 atoms, 12 k-points, 8 steps) on 16 vCPUs (AMD EPYC), summing to 10 min.", "r²SCAN single point, 19 runs: from 13 s (42 atoms, 3×3×3 k-mesh) to 9.6 min (126 atoms, 48 k-points, cell with vacuum) on 16 vCPUs (AMD EPYC), summing to 26 min.", "r²SCAN single point with band energies, 6 runs: from 9 s (42 atoms, 12 k-points, bands at 1 k-point) to 3.6 min (126 atoms, 15 k-points, bands at 17 k-points, cell with vacuum) on 16 vCPUs (AMD EPYC), summing to 12 min.", "HSE06 single point with band energies (42 atoms, 12 k-points, bands at 1 k-point): 35 s on 16 vCPUs (AMD EPYC).", "HSE06 single point, 4 runs (84 atoms, cell with vacuum): from 2.1 min (4 k-points) to 3.6 min (6 k-points) on 16 vCPUs (AMD EPYC), summing to 11 min.", "Together these used 23 vCPU-hours.", "These runs were for 5 cuts of its faces together."]}}